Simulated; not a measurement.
{"formula": "K2Hf2O5", "space_group": "Pnna", "property": "spin–orbit splittings at the band edges", "method": {"name": "r²SCAN with spin–orbit coupling", "program": "dft", "known_error": "In our tests on 11 semiconductors with no atom heavier than tellurium, r²SCAN's split-off energies were typically 5% under the measured ones (in Carrier and Wei, arXiv:cond-mat/0403409), while its gaps are usually too narrow, and its spin splittings have had only one test against measurement (Sakano et al., arXiv:1205.3005)."}, "notes": ["The bands, and so the gap, were made self-consistent with spin–orbit coupling, with no atom moved.", "The crystal has an inversion, which with time reversal keeps every level twofold, so no band's spins are split.", "Coordinates of k are in the reciprocal axes of the conventional cell.", "The remaining notes are on the crystal's structure and ground state.", "The gap in r²SCAN is typically 20 to 30% too narrow, by our tests."], "values": {"r²SCAN_gap_without_the_coupling_eV": 5.03, "r²SCAN_gap_with_the_coupling_eV": 5.01, "valence_top_at": "Γ", "conduction_bottom_at": "zone-boundary point k = (0, 0, 0.5)", "valence_spin_splitting_meV": 0, "valence_spin_splitting_coefficient_α_eV_Å": 0, "conduction_spin_splitting_meV": 0, "conduction_spin_splitting_coefficient_α_eV_Å": 0}, "structure": {"cell": {"a": 5.812, "b": 10.7, "c": 8.692}, "sites": [["K", "8e", 0.0678, 0.1668, 0.0751], ["Hf", "8e", 0.0324, 0.0763, 0.6598], ["O", "4c", 0.25, 0, 0.2456], ["O", "4c", 0.25, 0, 0.8245], ["O", "4d", 0.4932, 0.25, 0.25], ["O", "8e", 0.1276, 0.6066, 0.9493]], "relaxed_in": "r²SCAN", "starting_structure": "a calculated one from the Materials Project"}, "ground_state": {"method": "r²SCAN", "program": "dft", "energy_above_hull_meV_per_atom": 5, "magnetic_order": "none"}, "notes_on_the_results": {"notes": ["Without the coupling, neither edge is a threefold level that lies clear of the other bands, so no split-off energy is given."]}, "run_times": {"this_property": ["r²SCAN+SOC single point with band energies (36 atoms, 24 k-points, with a search for the band edges over many further k-points): 47 s on 16 vCPUs (AMD EPYC)."]}}